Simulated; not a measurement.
{"step": "HfCpNCl* → HfCpCl* + N*", "abbreviations": {"Cp": "cyclopentadienyl, C5H5"}, "face": "HfN(100)", "about": "Part of a network of reactions for the thermal atomic layer deposition of HfN on itself. The slab was cut from the crystal at rev-vdW-DF2's lattice (a = 4.529 Å), and is 6.9 Å thick, with its lowest 50% of atoms held and Hf and N outermost. In rev-vdW-DF2 it had the lowest surface energy of 6 endings with the film's own formula, of 6 low-index faces that aren't polar, each in its smallest cell. In rev-vdW-DF2's tests of this slab with Cl, CO and an adatom, a finer k-mesh than the energies' moved an energy of adsorption by up to 0.02 eV (1.1%), a wider cell (where the site was the same) by 0.01 eV (0.6%), and more held layers by 0.07 eV (3.0%), where the percentages are of those energies' mean size. Its low work function can bring the program's warning of density in the vacuum, but 7.5 Å more vacuum moved the energies of NH₃, NH₂ and Br by at most 0.001 eV (0.1% of their binding). Vibrations are taken on a rigid slab, so by the reduced mass the stretch of a bond to one of its N, other than H's, can be a quarter or more too low.", "method": "Plane-wave PAW DFT in our DFT code. rev-vdW-DF2 made the structures and vibrations, from starts that learned potentials proposed, and r²SCAN+rVV10, optB88-vdW and RPBE are single points on those structures. optB88-vdW is close kin to rev-vdW-DF2, so their agreement shows little, and RPBE has no dispersion, so it binds large fragments too weakly. A star marks what is adsorbed. Each fragment is alone in its cell on a clean face, where a film that grows is crowded and rough. Energies are electronic, with no zero-point energy unless they say so. The slab is Hf40N40, with its lowest 40 atoms held, in a cell of 1.03 nm² by 25 Å, with a dipole correction. Its k-mesh is 2×2 shifted for structures and 3×3 for energies, which are extrapolated from a Gaussian smearing of 0.2 eV. Each energy had a search for lower electronic states. rev-vdW-DF2's also tested for a magnet, and the other methods have spin only where it found one. Wavenumbers are with the slab held still, so by the reduced mass the stretch of a bond to one of its atoms is too low, by up to about half where that atom is much the lighter. Reactants and products are each at their lowest found, and apart, from runs that aren't among those timed here. Atoms count as bonded within 1.22 times the sum of their covalent radii plus 0.1 Å, and hollows of different stacking aren't told apart.", "search": "The learned potential PET-MAD began 18 scans and 40 guesses with the bonds half made, and refined the lowest, which it also tried at 24 other places. Another learned potential climbed from 32 copies of the lowest tops. DFT tried 3 of the lowest paths, and a lower one may exist. Moves between sites and conformers are taken to be faster than the step. One calculator jumped between all these structures, which is the likely cause of any warning on its trajectory's energy.", "known_errors": ["Against 15 barriers of small molecules on Ru, Rh, Ir and NiAl, derived from measurements (three are those of functionals that match molecular beams, one of them RPBE), the mean absolute error was 0.41 eV (46% of the mean size) in rev-vdW-DF2, 0.50 (55%) in r²SCAN+rVV10, 0.35 (39%) in optB88-vdW and 0.16 (18%) in RPBE. On average rev-vdW-DF2 put the 7 from the gas 0.56 eV (77%) too low, the 5 splittings on the surface 0.29 eV (31%) too low and the 3 recombinations 0.28 eV (22%) too high. In rev-vdW-DF2, 29 differences between them of over 0.2 eV (0.87 on average) were 58% off, and 86% had the right sign. So rev-vdW-DF2 missed our pass mark (0.2 eV and 25%, with differences under 50% off and 85% right in sign). RPBE met it. Trends between faces are barely tested. No measured case had a halogen, a precursor or a large ligand, or was on Mo or a silicide.", "In all 26 whole reactions that were checked against tabulated enthalpies (of metal halides, carbonyls and RuO₄), all four methods put the way from the gaseous precursor to the film too far uphill, by a mean 1.6 to 1.9 eV a molecule (47% to 57% of the mean size). Their spread doesn't show this error, and how it's shared among the steps is unknown.", "A random 162 steps were searched again on PET-MAD alone, about three times as hard and from another seed. In rev-vdW-DF2 its top was over 0.1 eV lower (about 14% of a typical barrier) in 24, and that much higher in 11. Only 10 of the lower ones were converged saddles that lead to the products, and those were at most 0.5 eV lower.", "As a test of the program alone, VASP made r²SCAN+rVV10 single points on the same structures for 1099 steps of smaller fragments without spin. Its barriers differed from our DFT code's by a mean 0.004 eV (0.6% of their mean size), and by at most 0.03."], "outcome": "The top is a saddle that was converged on DFT's forces, with a negative curvature along its mode. DFT relaxations from its two sides gave the structures before and after it. Those could stop at 0.05 eV/Å, so either may be a shelf and no true minimum.", "top_above_the_reactants_eV": {"rev-vdW-DF2": 2.61, "r²SCAN+rVV10": 2.68, "optB88-vdW": 2.57, "RPBE": 2.66, "range": "0.11 eV, 4% of their mean size (0.11 eV without RPBE)"}, "reaction_energy_eV": {"rev-vdW-DF2": 2.13, "r²SCAN+rVV10": 2.04, "optB88-vdW": 2.06, "RPBE": 2.11, "range": "0.09 eV, 4% of their mean size (0.09 eV without RPBE)", "signs": "agree"}, "rates": {"about": "By transition-state theory, at kT/h over the highest in free energy of the top and the two sides, with no tunnelling, diffusion or count of equivalent paths. Where two fragments meet, a constant is per site, and is to be multiplied by both coverages. The adsorbate's atoms vibrate harmonically on a rigid slab, with imaginary modes and those under 50 cm⁻¹ raised to that, which understates the entropy of what is loosely bound.", "°C": [200, 300, 400], "forward": {"rev-vdW-DF2_zero_point_change_to_the_top_eV": -0.03, "rev-vdW-DF2_prefactor_over_the_top_at_300_°C_per_s": "3.4e+12", "log10_rate_constant_per_s": {"rev-vdW-DF2": [-15.0, -10.1, -6.7], "r²SCAN+rVV10": [-15.7, -10.8, -7.3], "optB88-vdW": [-14.5, -9.8, -6.4], "RPBE": [-15.5, -10.6, -7.1], "range": [1.2, 1.0, 0.9], "range_without_RPBE": [1.2, 1.0, 0.9]}}, "backward": {"rev-vdW-DF2_zero_point_change_to_the_top_eV": -0.02, "rev-vdW-DF2_prefactor_over_the_top_at_300_°C_per_s": "4.3e+12", "log10_rate_constant_per_s": {"rev-vdW-DF2": [7.6, 8.5, 9.2], "r²SCAN+rVV10": [5.9, 7.1, 8.0], "optB88-vdW": [7.4, 8.3, 9.0], "RPBE": [7.0, 8.0, 8.7], "range": [1.7, 1.4, 1.2], "range_without_RPBE": [1.7, 1.4, 1.2]}}}, "in_rev-vdW-DF2": {"apart": {"HfCpNCl*": "Hf to 4 Hf and 1 N; Cl to 1 Hf; N to 1 Hf", "HfCpCl*": "Hf to 4 Hf and 1 N; C to 1 Hf; Cl to 1 Hf", "N*": "N to 2 Hf"}, "along_the_path": {"before": {"eV_against_the_top_on_the_structures_mesh": -2.57, "parting_Hf1–N13_Å": 1.9, "bonded": "Hf to 4 Hf and 1 N; Cl to 1 Hf; N to 1 Hf"}, "top": {"eV_against_the_top_on_the_structures_mesh": 0.0, "parting_Hf1–N13_Å": 3.1, "bonded": "Hf to 4 Hf and 1 N; C to 1 Hf; Cl to 1 Hf; N to 2 Hf"}, "after": {"eV_against_the_top_on_the_structures_mesh": -0.39, "parting_Hf1–N13_Å": 3.96, "bonded": "Hf to 4 Hf and 1 N; C to 1 Hf; Cl to 1 Hf; N to 2 Hf"}}, "at_the_top": {"bonds_to_the_slab_Å": {"Hf1–N(s)": [2.21], "Hf1–Hf(s)": [3.07, 3.08, 3.29, 3.31], "C8–Hf(s)": [2.83], "Cl12–Hf(s)": [2.62], "N13–Hf(s)": [1.99, 2.13]}, "own_bonds_Å": {"Hf1–C2": 2.48, "Hf1–C4": 2.51, "C2–C4": 1.42, "Hf1–C6": 2.46, "C4–C6": 1.41, "Hf1–C8": 2.39, "C6–C8": 1.44, "Hf1–C10": 2.42, "C2–C10": 1.42, "C8–C10": 1.45, "Hf1–Cl12": 2.51}, "bader_charge_e": -1.29, "bader_charges_e": {"Hf1": 1.49, "C2": -0.15, "C4": -0.14, "C6": -0.14, "C8": -0.31, "C10": -0.18, "Cl12": -0.73, "N13": -1.37}, "work_function_eV": {"clean": 2.87, "with_it": 3.32}, "d_band_centre_of_the_bonded_atoms_when_clean_eV": 1.44, "largest_move_of_a_slab_atom_Å": 0.5, "wavenumbers_cm-1": "73i 58 66 78 84 92 131 181 259 267 271 281 310 320 582 587 598 720 750 766 801 825 845 864 964 982 1040 1053 1091 1232 1306 1347 1397 1408 2987 3125 3137 3151 3156", "structure_Å": "Hf1 0.00 0.00 2.17; C2 0.64 -1.12 4.28; H3 1.52 -0.76 4.83; C4 -0.69 -0.67 4.48; H5 -1.02 0.09 5.19; C6 -1.53 -1.34 3.56; H7 -2.59 -1.17 3.42; C8 -0.71 -2.20 2.75; H9 -1.08 -3.04 2.15; C10 0.66 -2.07 3.23; H11 1.50 -2.67 2.90; Cl12 1.13 2.19 2.62; N13 -2.97 0.67 1.61; Hf(s) -1.86 1.19 0.04; Hf(s) -0.77 -1.96 -0.07; Hf(s) 1.22 2.19 0.01; Hf(s) 2.33 -0.88 0.02; N(s) 0.20 0.16 -0.03; Hf(s) -4.56 0.19 0.28"}}, "run_times": ["a search for a fragment's poses with the learned potential PET-MAD (93 atoms): 676 s on 16 vCPUs (AMD EPYC).", "a search for a step's saddles with the learned potential PET-MAD (93 atoms): 1,269 s on 16 vCPUs (Intel Xeon).", "rev-vdW-DF2 search for a saddle and its ends in our DFT code, with the learned potential PET-MAD choosing the steps, 2 runs (93 atoms): 738 to 3,327 s each on 16 vCPUs (AMD EPYC).", "rev-vdW-DF2 relaxation of a slab in our DFT code (80 atoms): 41 s on 16 vCPUs (AMD EPYC).", "rev-vdW-DF2 single point on a slab in our DFT code, with a search for lower electronic states, 3 runs (80 to 93 atoms): 50 to 1,332 s each on 16 vCPUs (AMD EPYC, Intel Xeon).", "r²SCAN+rVV10 single point on a slab in our DFT code, with a search for lower electronic states, 2 runs (80 to 93 atoms): 185 to 530 s each on 16 vCPUs (AMD EPYC, Intel Xeon).", "optB88-vdW single point on a slab in our DFT code, with a search for lower electronic states, 2 runs (80 to 93 atoms): 68 to 104 s each on 16 vCPUs (AMD EPYC, Intel Xeon).", "RPBE single point on a slab in our DFT code, with a search for lower electronic states, 2 runs (80 to 93 atoms): 60 to 100 s each on 16 vCPUs (AMD EPYC).", "searches for saddles and their ends with a learned potential, and not DFT (93 atoms): 25 s on one shared H100.", "rev-vdW-DF2 force constants of an adsorbate by finite differences in our DFT code, 3 runs (93 atoms): 826 to 3,232 s each on 16 vCPUs (AMD EPYC, Intel Xeon)."]}